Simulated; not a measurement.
{"formula": "YSc4S5", "space_group": "Immm", "property": "electric field gradients and quadrupole couplings", "method": {"name": "r²SCAN", "program": "dft", "known_error": "In our tests on 74 crystals, 83 quadrupole couplings of various elements lay typically 10% from the measured ones, and within 25% four times in five, though small ones can be far off."}, "notes": ["The gradients are for atoms at rest. Vzz is the tensor's principal value of largest size. A coupling is the size of eQVzz/h, for the isotope's tabulated quadrupole moment Q (Stone, IAEA, INDC(NDS)-0833, 2021). A site's number counts its element's sites in the structure's order."], "caution": "Some of these results are doubtful; see the notes after them.", "structure": {"cell": {"a": 3.724, "b": 5.295, "c": 18.661}, "sites": [["Y", "2a", 0, 0, 0], ["Sc", "4i", 0, 0, 0.203], ["Sc", "4i", 0, 0, 0.3993], ["S", "2d", 0.5, 0, 0.5], ["S", "4j", 0.5, 0, 0.1064], ["S", "4j", 0.5, 0, 0.3009]], "relaxed_in": "r²SCAN", "starting_structure": "a calculated one from the Alexandria database"}, "values": {"sites": {"Y": {"Vzz_1e21_V_per_m2": -3.16, "asymmetry": 0.28}, "Sc1": {"Vzz_1e21_V_per_m2": 0.92, "asymmetry": 0.14, "Vzz_axis": "along b (towards a neighbouring S)", "isotope": "45Sc", "quadrupole_coupling_size_MHz": 4.89, "highest_NQR_line_MHz": 1.05}, "Sc2": {"Vzz_1e21_V_per_m2": 0.21, "asymmetry": 0.25, "Vzz_axis": "along b (towards a neighbouring S)", "isotope": "45Sc", "quadrupole_coupling_size_MHz": 1.13, "highest_NQR_line_MHz": 0.24}, "S1": {"Vzz_1e21_V_per_m2": -2.4, "asymmetry": 0.06, "isotope": "33S", "quadrupole_coupling_size_MHz": 4.03, "highest_NQR_line_MHz": 2.02}, "S2": {"Vzz_1e21_V_per_m2": 1.03, "asymmetry": 0.37, "isotope": "33S", "quadrupole_coupling_size_MHz": 1.73, "highest_NQR_line_MHz": 0.883}, "S3": {"Vzz_1e21_V_per_m2": 0.45, "asymmetry": 0.59, "isotope": "33S", "quadrupole_coupling_size_MHz": 0.755, "highest_NQR_line_MHz": 0.399}}}, "ground_state": {"method": "r²SCAN", "program": "dft", "energy_above_hull_meV_per_atom": 29, "magnetic_order": "none"}, "notes_on_the_results": {"notes": ["At Y, S1, S2 and S3, a coarser mesh of k-points may change the gradient by up to a quarter, or by 0.04 × 10²¹ V/m² where it is small."]}, "run_times": {"this_property": ["r²SCAN single point with electric field gradients, 2 runs (10 atoms): 11 s (1,200 k-points) and 22 s (2,592 k-points) on 16 vCPUs."]}}